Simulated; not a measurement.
{"material": "A free film of polar orthorhombic (Pca2₁) HfO2 with (101) faces, 8 layers of cations thick, in a 1×2 cell, at its crystal's own lattice, with 1 × (O²⁻ added on the polarisation's positive face and O²⁻ taken off on its negative one) in the cell", "series": ["A free film of a compound in the phase polar orthorhombic (Pca2₁) with (101) faces, 8 layers of cations thick, in a 1×2 cell, at its crystal's own lattice, with 1 × (O²⁻ added on the polarisation's positive face and O²⁻ taken off on its negative one) in the cell. What changes is the compound.", "A free film of polar orthorhombic (Pca2₁) HfO2 with (101) faces, in a 1×2 cell, at its crystal's own lattice, with 1 × (O²⁻ added on the polarisation's positive face and O²⁻ taken off on its negative one) in the cell. What changes is the thickness.", "A free film of polar orthorhombic (Pca2₁) HfO2 with (101) faces, 8 layers of cations thick, in a 1×2 cell, at its crystal's own lattice. What changes is what cancels the polarisation's bound charge."], "method": "Plane-wave PAW DFT in VASP 6.6.1, with static nuclei and a 600 eV cutoff, on a neutral periodic film of Hf32O64 with 14 Å of vacuum and a dipole correction. It was cut from the crystal's r²SCAN+rVV10 structure (indexed on a cell of 5.225, 5.015 and 5.038 Å at 90.0°, 90.0° and 90.0°), with a face of 5.015 × 14.516 Å at 90.0°. Energies are on a 2×1 k-mesh that is shifted off Γ. Levels are on a 2×1 one with Γ, which can miss a band's edge, and so are HSE06's energies, as differences from r²SCAN+rVV10's. One-shot HSE06 is HSE06's energy and levels on r²SCAN+rVV10's orbitals, without self-consistency. There is no vibrational energy, substrate or electrode. The learned potential PET-MAD, with an electrostatic term of ours, relaxed 738 arrangements of a face on 1 cut of the crystal, with the inside held, and then 30 whole films. It also relaxed 6 starts made from the forms that like films take at another thickness or strain, in a smaller cell or in a like compound. With steps from PET-MAD, r²SCAN+rVV10 relaxed 5 structures, and this is the lowest that keeps the phase. The others ended +0.05, +0.06, +0.11 and +0.11 eV from it. No larger cell was searched, and no other phase unless this film or a like one fell into it. Its cations were cut only as they can be in the face's smallest cell. Every atom was free, with no symmetry. The other functionals' values are single points on that structure and on its crystal's. By our own marks, a film keeps its phase if at most a twentieth of its middle layers' bonds break, as few are new, and as vectors they lie within 0.35 Å of the crystal's on average. A bond that moves by over 1.2 Å counts as broken.", "known_errors": ["We have no measured energy for this sort of ending.", "The crystals' ionisation energies in HSE06, one-shot or self-consistent, against 9 from photoemission on oxides and GaN: 7% off on average (our mark is 10%), and 3 are too large in size; the changes between them are 71% off (mark 50%), and 24 of 27 go the right way. This missed our marks.", "A search with twice the effort, from another seed, found a lower form, by over 0.02 J/m², in 3 of 34 films with an ending or moved ions that keep their phase. The largest gain was 0.09 J/m², or 8% of their mean surface energy.", "The records give the forms so found, but a film with no such start may have missed as much.", "In PBEsol, Quantum ESPRESSO's energies for each area differ from VASP's by 1.1% on average, in 82 of our bare films.", "On average over the 348 of our bare HfO2 films that had both, one-shot HSE06 differs from self-consistent HSE06 by 0.3% in the energy for each area, +0.05 eV (+0.6%) in the ionisation energy and +0.13 eV (+2.5%) in the gap.", "Another code, our DFT code, with its own PAW files, puts the polar, antipolar and tetragonal crystals' r²SCAN+rVV10 energies over the monoclinic's within 2.1 meV per cation of VASP's, and within 3.5%."], "doubts": ["Some of these results are doubtful; see the notes after them."], "thickness_at_the_crystal's_density_nm": 1.45, "r²SCAN+rVV10_phase": "Of the 162 bonds that its middle has as cut, it has broken 1, and it has made 1 new. As vectors they lie 0.14 Å from the crystal's. The coordination there is 6.8. So it keeps its phase.", "energies": {"about": "The film's energy over that of its crystal, for the area of its two faces, so it's their mean.", "surface_energy_J_per_m2": {"r²SCAN+rVV10": 2.168, "r²SCAN": 1.905, "PBEsol": 1.781, "LDA": 2.028, "one-shot HSE06": 1.756, "spread_as_percent_of_the_main_value": 19}, "the_compound's_usual_phase": "monoclinic (P2₁/c)", "the_film's_energy_over_that_phase's_crystal_meV_per_cation": {"r²SCAN+rVV10": 660.5, "r²SCAN": 602.5, "PBEsol": 565.6, "LDA": 624.5, "one-shot HSE06": 570.5}, "its_own_crystal's_part_of_that_meV_per_cation": {"r²SCAN+rVV10": 44.8, "r²SCAN": 61.7, "PBEsol": 60.0, "LDA": 48.6, "one-shot HSE06": 71.9}, "energy_of_the_change_from_the_bare_film_eV": {"for": "each pair of charges", "r²SCAN+rVV10": -1.831, "r²SCAN": -1.759, "PBEsol": -1.719, "LDA": -1.618, "one-shot HSE06": -1.592, "methods_agree_on_the_sign": "yes"}}, "r²SCAN+rVV10_stress": {"about": "The film's stress beyond its crystal's, as the mean of its two faces. It's positive where a face would shrink, and x is along the cell's first axis.", "surface_stress_N_per_m": {"xx": -1.63, "yy": 4.21, "xy": -0.59}}, "r²SCAN+rVV10_polarisation": {"the_crystal's_bound_charge_by_formal_charges": "1.82 e on each face of the cell (40 μC/cm²), positive on the bottom", "opposite_charge_of_the_moved_ions_e": 2, "cations'_mean_shift_against_the_anions_along_x_y_and_the_normal_A": {"in_the_crystal": [0.0, -0.199, -0.207], "in_the_film's_middle": [-0.001, -0.21, -0.221]}, "about_that_shift": "The film's is the crystal's, plus the mean change in each middle cation's offset from the centre of the 8 anions that are its nearest in the unstrained crystal.", "that_shift_in_the_middle_along_the_crystal's_as_percent_of_it": 106}, "levels_eV": {"the_top's_vacuum_over_the_bottom's": {"r²SCAN+rVV10": -0.63, "r²SCAN": -0.63, "PBEsol": -0.57, "LDA": -0.55}, "about_the_edges": "Against the vacuum beside each face. The film's own edges are its last filled and first empty levels, wherever in the film they lie. The crystal's edges are those of the bulk, placed by the mean potential at the middle layers' cations, so they leave out surface states and confinement.", "the_film's_own_edges": {"r²SCAN+rVV10": {"top": {"ionisation_energy": 6.14, "electron_affinity": 2.02}, "bottom": {"ionisation_energy": 6.77, "electron_affinity": 2.65}, "gap": 4.12}, "one-shot HSE06": {"top": {"ionisation_energy": 6.91, "electron_affinity": 1.64}, "bottom": {"ionisation_energy": 7.54, "electron_affinity": 2.27}, "gap": 5.26}}, "the_crystal's_edges": {"r²SCAN+rVV10": {"top": {"ionisation_energy": 6.55, "electron_affinity": 1.64}, "bottom": {"ionisation_energy": 7.18, "electron_affinity": 2.27}, "gap": 4.91}, "one-shot HSE06": {"top": {"ionisation_energy": 7.3, "electron_affinity": 1.15}, "bottom": {"ionisation_energy": 7.93, "electron_affinity": 1.78}, "gap": 6.15}}, "change_in_the_crystal's_ionisation_energy_from_the_bare_film_as_the_faces'_mean": {"r²SCAN+rVV10": 0.09, "one-shot HSE06": 0.09, "methods_agree_on_the_sign": "yes"}}, "r²SCAN+rVV10_structure": {"about": "Coordinations are Hoppe's effective ones, with their weighted bond lengths. An anion's charge is Bader's, with its hydrogens'. A face's anions are those down to 1.2 Å under its outer layer of cations.", "space_group_within_0.05_A": "P1", "its_cut_leaves_two_like_faces": false, "the_crystal": {"coordination": 6.8, "bond_A": 2.131, "bader_charge_e": 2.66, "anions": ["8 O on 3 cations at 2.10 Å, -1.32 e", "8 O on 4 cations at 2.17 Å, -1.34 e"]}, "layers_of_cations_from_the_top": {"coordination": [5.0, 6.3, 6.8, 6.8, 6.8, 6.8, 6.2, 4.9], "bond_A": [2.061, 2.115, 2.131, 2.132, 2.131, 2.131, 2.116, 2.039], "bader_charge_e": [2.58, 2.65, 2.66, 2.66, 2.66, 2.66, 2.64, 2.57]}, "spacings_between_them_A": [1.659, 1.883, 1.804, 1.817, 1.788, 1.987, 1.441], "their_changes_from_the_crystal's_percent": [-8.5, 3.8, -0.5, 0.2, -1.4, 9.6, -20.5], "each_face's_anions_and_any_foreign_ones_inside": {"top": ["3 O on 2 cations at 2.02 Å, -1.28 e", "6 O on 3 cations at 2.12 Å, -1.31 e"], "bottom": ["5 O on 2 cations at 1.99 Å, -1.26 e", "4 O on 3 cations at 2.11 Å, -1.32 e"]}, "cell_A": [[5.015, 0.0, 0.0], [0.0, 14.516, 0.0], [0.0, 0.0, 28.6]], "fractional_positions": {"O": "0.8747 0.9844 0.7547; 0.6774 0.5038 0.7400; 0.4989 0.7454 0.7310; 0.5804 0.2362 0.7276; 0.0834 0.3089 0.7244; 0.9783 0.7664 0.7195; 0.4442 0.9958 0.7175; 0.1042 0.6033 0.6929; 0.0532 0.1151 0.6885; 0.4575 0.3747 0.6642; 0.4455 0.8633 0.6610; 0.9231 0.9201 0.6609; 0.5514 0.6257 0.6594; 0.9334 0.4270 0.6587; 0.5234 0.1239 0.6582; 0.9306 0.2475 0.6283; 0.9333 0.7412 0.6248; 0.5395 0.9928 0.5992; 0.4593 0.2558 0.5974; 0.5509 0.4991 0.5971; 0.0788 0.5585 0.5957; 0.0615 0.0540 0.5955; 0.4641 0.7511 0.5929; 0.0752 0.3775 0.5640; 0.0728 0.8732 0.5623; 0.4578 0.1243 0.5371; 0.9224 0.1889 0.5349; 0.5411 0.3821 0.5329; 0.4567 0.6262 0.5322; 0.9288 0.6875 0.5310; 0.5437 0.8812 0.5301; 0.9194 0.5061 0.5012; 0.9324 0.0041 0.4987; 0.5395 0.2543 0.4741; 0.0754 0.3190 0.4721; 0.4637 0.0116 0.4690; 0.5565 0.7542 0.4686; 0.4499 0.5091 0.4683; 0.0835 0.8183 0.4665; 0.0828 0.1363 0.4415; 0.0844 0.6385 0.4360; 0.4571 0.3837 0.4105; 0.9173 0.4523 0.4094; 0.5436 0.1437 0.4058; 0.4691 0.8846 0.4055; 0.9240 0.9519 0.4036; 0.5587 0.6290 0.4031; 0.9140 0.2643 0.3797; 0.0424 0.7968 0.3579; 0.0735 0.0925 0.3474; 0.5259 0.0184 0.3460; 0.0812 0.5907 0.3456; 0.5236 0.7538 0.3453; 0.4508 0.2749 0.3429; 0.5240 0.5002 0.3370; 0.0835 0.4004 0.3207; 0.9249 0.9538 0.2920; 0.4240 0.8904 0.2859; 0.8764 0.2371 0.2856; 0.8684 0.7413 0.2780; 0.4142 0.1467 0.2770; 0.3836 0.6423 0.2735; 0.8634 0.5462 0.2651; 0.3390 0.3919 0.2453", "Hf": "0.7154 0.1000 0.7231; 0.7477 0.6371 0.7201; 0.7198 0.8797 0.7194; 0.7465 0.3723 0.7169; 0.2609 0.2401 0.6715; 0.2556 0.7387 0.6696; 0.2593 0.0008 0.6552; 0.2651 0.5049 0.6512; 0.7345 0.3654 0.6010; 0.7293 0.8620 0.6000; 0.7299 0.1340 0.5943; 0.7325 0.6359 0.5887; 0.2688 0.9932 0.5379; 0.2708 0.4957 0.5355; 0.2671 0.2619 0.5317; 0.2710 0.7622 0.5266; 0.7320 0.1255 0.4756; 0.7342 0.6215 0.4705; 0.7291 0.3914 0.4680; 0.7415 0.8925 0.4635; 0.2657 0.2541 0.4139; 0.2986 0.7486 0.4088; 0.2647 0.0236 0.4058; 0.2740 0.5231 0.3990; 0.7431 0.3836 0.3542; 0.7259 0.8843 0.3420; 0.7169 0.1578 0.3374; 0.7318 0.6317 0.3159; 0.2364 0.7672 0.2934; 0.2608 0.0212 0.2928; 0.2398 0.2836 0.2821; 0.2227 0.5088 0.2796"}}, "notes_on_the_results": {"doubts": ["The bare film that its change counts from is only metastable, 0.27 J/m² over one that has left the phase, in r²SCAN+rVV10."]}, "run_times": ["a crystal's r²SCAN+rVV10 relaxation in VASP, with steps from PET-MAD, 6 runs (12 atoms): 264 to 519 s each on 8 vCPUs (AMD EPYC).", "a search of the faces with the learned potential PET-MAD, 5 runs (48 to 96 atoms): 256 to 668 s each on 16 vCPUs (AMD EPYC, Intel Xeon).", "a film's r²SCAN+rVV10 relaxation in VASP, with steps from PET-MAD, 5 runs (96 atoms): 905 to 3,042 s each on 32 vCPUs (AMD EPYC, Intel Xeon).", "relaxations with the learned potential PET-MAD, 7 runs (48 to 96 atoms): 58 to 105 s each on 8 vCPUs (AMD EPYC, Intel Xeon).", "a film's single points in VASP, in r²SCAN+rVV10, r²SCAN, PBEsol and the LDA, with Bader's charges by critic2 (96 atoms): 1,804 s on 32 vCPUs (AMD EPYC).", "a film's one-shot HSE06 single point in VASP, after one in r²SCAN+rVV10 (96 atoms): 1,197 s on 32 vCPUs (AMD EPYC).", "a crystal's single points in VASP, in r²SCAN+rVV10, r²SCAN, PBEsol and the LDA, with Bader's charges by critic2, 2 runs (12 to 24 atoms): 176 to 234 s each on 16 vCPUs (AMD EPYC).", "a crystal's one-shot HSE06 single point in VASP, after one in r²SCAN+rVV10 (24 atoms): 243 s on 16 vCPUs (AMD EPYC).", "a crystal's single points in VASP, in r²SCAN+rVV10, r²SCAN, PBEsol and the LDA, with Bader's charges by critic2, 2 runs (12 atoms): 183 to 257 s each on 8 vCPUs (AMD EPYC).", "a crystal's one-shot HSE06 single point in VASP, after one in r²SCAN+rVV10, 3 runs (12 atoms): 124 to 227 s each on 8 vCPUs (AMD EPYC).", "a crystal's r²SCAN+rVV10 relaxation in VASP, with steps from PET-MAD, 3 runs (12 to 24 atoms): 415 to 482 s each on 16 vCPUs (AMD EPYC).", "a film's r²SCAN+rVV10 relaxation in VASP, with steps from PET-MAD, 4 runs (48 atoms): 435 to 1,307 s each on 16 vCPUs (AMD EPYC, Intel Xeon).", "a film's single points in VASP, in r²SCAN+rVV10, r²SCAN, PBEsol and the LDA, with Bader's charges by critic2 (48 atoms): 699 s on 16 vCPUs (AMD EPYC).", "a film's one-shot HSE06 single point in VASP, after one in r²SCAN+rVV10 (48 atoms): 461 s on 16 vCPUs (Intel Xeon).", "a film's HSE06 single point in VASP, after one in r²SCAN+rVV10 (48 atoms): 3,034 s on 32 vCPUs (Intel Xeon).", "a crystal's HSE06 single point in VASP, after one in r²SCAN+rVV10 (12 atoms): 751 s on 32 vCPUs (AMD EPYC)."]}